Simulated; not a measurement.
{"formula": "Sr2FeGeN", "space_group": "P2_1/m", "property": "band gap", "method": {"name": "HSE06, without phonons or spin–orbit coupling", "program": "dft", "known_error": "In our tests HSE06 left no gap in two magnets that are measured to have one of about 1 eV or more."}, "notes": ["The calculation keeps the crystal's symmetry, so it could miss a gap that needs orbitals or charges to order, or atoms to pair.", "The remaining notes are on the crystal's structure and ground state.", "r²SCAN can give a metal moments that are too large, or that the real one lacks, and can choose the wrong order.", "r²SCAN puts the magnetic metals Cr, Fe and Co too low in energy beside many of their compounds, so this crystal's energy above the hull may be too high."], "structure": {"cell": {"a": 6.604, "b": 4.069, "c": 9.204, "beta": 111.35}, "sites": [["Sr", "2e", 0.1756, 0.25, 0.3792], ["Sr", "2e", 0.7534, 0.25, 0.9697], ["Fe", "2e", 0.2324, 0.25, 0.7521], ["Ge", "2e", 0.6204, 0.25, 0.2988], ["N", "2e", 0.0266, 0.25, 0.8299]], "relaxed_in": "r²SCAN", "starting_structure": "a calculated one from the Alexandria database"}, "values": {"band_gap_eV": 0.0}, "ground_state": {"method": "r²SCAN", "program": "dft", "energy_above_hull_meV_per_atom": 73, "band_gap_eV": 0.0, "magnetic_order": "antiferromagnetic"}, "run_times": {"this_property": ["HSE06 single point with band energies, 2 runs (10 atoms, 60 k-points, bands at 6 k-points, spin-polarised): 37 s to 1.7 min each on 16 vCPUs.", "PBEsol+U single point, 4 runs (10 atoms, 12 k-points, spin-polarised): 12 to 14 s each on 4 vCPUs (Intel Xeon), summing to 52 s.", "PBEsol+U search for the lowest filling of the orbitals (10 atoms, 12 k-points, spin-polarised, light settings): 15 s on 4 vCPUs (Intel Xeon).", "Together these used 42 vCPU-minutes."]}}